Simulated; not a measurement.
{"formula": "ZrRuRhGa", "space_group": "F-43m", "property": "orbital make-up of the electronic states", "method": {"name": "r²SCAN, with Löwdin's projections of the states", "program": "our DFT code", "known_error": "In our tests on 61 crystals, our DFT code and VASP agreed within 0.05 eV on a centre and 1 point on a share nine times in ten, but another choice of orbitals often changes a share by 10 to 60% of itself, and typically moves a centre by 0.1 eV, or by 0.3 for an early metal's d and 0.7 for a metal's p."}, "notes": ["Our DFT code projects the states on free atoms' orbitals, made orthogonal by Löwdin's method, and our own script averages over energy, so counts and shares are approximate.", "A shell's centre is the mean energy of the middle 80% of its filled states, over all its element's atoms, and its marks are the means around their 10% and 90% points. Its count includes its share of the bonds, so a formally empty shell has one too.", "Energies are from the Fermi level, and states are counted down to −12 eV, or −17 for Zr 4d, Ga 4s and Ga 4p. A shell may have gaps between its marks, so its centre is a mean and needn't be a level. Weight in a distant band can pull a mark far out, and the centre too.", "Densities of states are of both spins, and are converged to about 5%, except beside narrow peaks and in dips. Those at the Fermi level are averaged over about 0.1 eV, so beside a steep edge they take in its tail.", "The rest of the states lies in shells that aren't named, such as most elements' outer s, or in no orbital, as between the atoms. Most metals' empty p shells aren't projected on, so their neighbours' counts and shares take in part of that weight."], "structure": {"cell": {"a": 6.264}, "sites": [["Zr", "4a", 0, 0, 0], ["Ru", "4c", 0.25, 0.25, 0.25], ["Rh", "4d", 0.75, 0.75, 0.75], ["Ga", "4b", 0.5, 0.5, 0.5]], "relaxed_in": "r²SCAN", "starting_structure": "a calculated one from the Open Quantum Materials Database"}, "values": {"filled_shells": {"Zr 4d": {"electrons_per_atom": 2.9, "centre_eV": -3.3, "lower_mark_eV": -5.9, "upper_mark_eV": -1.2}, "Ru 4d": {"electrons_per_atom": 7.5, "centre_eV": -2.51, "lower_mark_eV": -4.6, "upper_mark_eV": -1.3}, "Rh 4d": {"electrons_per_atom": 8.3, "centre_eV": -3.32, "lower_mark_eV": -4.8, "upper_mark_eV": -1.7}, "Ga 4s": {"electrons_per_atom": 1.1, "centre_eV": -7.44, "lower_mark_eV": -8.6, "upper_mark_eV": -1.9}, "Ga 4p": {"electrons_per_atom": 2.2, "centre_eV": -3.76, "lower_mark_eV": -5.4, "upper_mark_eV": -1.2}}, "states_at_the_fermi_level_per_eV_per_atom": 0.068, "mean_states_per_eV_per_atom_in_ranges_from_the_fermi_level": {"−1.5 to 0 eV": 0.49, "−0.3 to 0 eV": 0.035, "0 to 0.3 eV": 0.16, "0 to 1.5 eV": 0.6}, "shares_at_the_fermi_level_percent": {"Ru 4d": 43, "Rh 4d": 32, "Zr 4d": 16, "Ga 4p": 6, "the rest": 2}, "states_at_the_fermi_level_per_eV_per_atom_of_its_element": {"Zr 4d": 0.043, "Ru 4d": 0.12, "Rh 4d": 0.087, "Ga 4s": 0.0, "Ga 4p": 0.017}}, "ground_state": {"method": "r²SCAN", "program": "our DFT code", "energy_above_hull_meV_per_atom": 0, "magnetic_order": "none"}, "notes_on_the_results": {"notes": ["Within 1.5 eV of the Fermi level the density of states, per eV and atom and averaged over about 0.1 eV, is highest (1.27) at −1.30 eV. Within 1.5 eV of the Fermi level it is lowest (0.031) at −0.15 eV."]}, "run_times": {"this_property": ["Our DFT code, r²SCAN single point with density of states (4 atoms, 10×10×10 k-mesh, 18×18×18 k-mesh for the density of states): 21 s on 4 vCPUs (AMD EPYC)."]}}